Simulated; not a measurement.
{"formula": "AgScP2Se6", "space_group": "P-31c", "property": "Seebeck coefficient against doping and temperature", "of": {"carriers": "holes"}, "method": {"name": "Boltzmann equation at a constant relaxation time, on r²SCAN's bands with spin–orbit coupling and without rVV10", "program": "The DFT code and BoltzTraP2 26.3.1", "known_error": "In our only tests with gaps over 1 eV in r²SCAN, on three oxides and TiCoSb, whose gaps reach 2.2 eV, it fell short of all 14 measured coefficients, typically by a third. Our checks add no k-points between the lines that a note describes, so a value can occasionally be off by several times what they show, above all where many bands cross near an edge, as in a supercell."}, "notes": ["Each mass is that of one parabolic band with as many holes and the same conductivity or Seebeck coefficient.", "The values without an axis are for grains of all orientations side by side.", "While one sign of carrier conducts, the coefficient depends on how the relaxation time changes with energy, and not on its length. The second set of values has scattering in proportion to the density of states, which in doped crystals missed measurements by more, nearly always falling short, and sometimes had the wrong sign.", "Doping only moves the Fermi level in the static crystal's bands, which is crude at 10²¹ per cm³. Phonon drag and polarons are left out, and whether the crystal can be so doped or so heated isn't calculated.", "The remaining notes are on the crystal's structure and ground state.", "r²SCAN+rVV10 puts Cu's and Ag's filled d levels too high, so such a compound's gap is typically 0.6 to 1.1 eV too narrow, and can close."], "caution": "Some of these results are doubtful; see the notes after them.", "structure": {"cell": {"a": 6.465, "c": 13.42}, "sites": [["Ag", "2c", "1/3", "2/3", 0.25], ["Sc", "2a", 0, 0, 0.25], ["P", "4f", "1/3", "2/3", 0.6668], ["Se", "12i", 0.0212, 0.3308, 0.6194]], "relaxed_in": "r²SCAN+rVV10", "starting_structure": "a calculated one from the Materials Project"}, "values": {"net_doping_per_cm3": [1e+18, 1e+19, 1e+20, 1e+21], "seebeck_coefficient_microvolt_per_K": {"300 K": [686, 488, 291, 104], "600 K": [759, 560, 363, 170], "900 K": [798, 601, 403, 208]}, "seebeck_coefficient_with_scattering_by_density_of_states_microvolt_per_K": {"300 K": [630, 432, 236, 68], "600 K": [725, 527, 330, 146], "900 K": [782, 586, 389, 200]}, "seebeck_coefficient_by_axis_microvolt_per_K": {"a": {"300 K": [681, 483, 286, 100], "600 K": [760, 562, 364, 174], "900 K": [804, 608, 410, 216]}, "c": {"300 K": [695, 496, 300, 112], "600 K": [757, 558, 360, 163], "900 K": [788, 590, 391, 193]}}, "conductivity_over_relaxation_time_1e18_per_ohm_m_s": {"300 K": [0.015, 0.15, 1.5, 11], "600 K": [0.0092, 0.092, 0.91, 7.8], "900 K": [0.0071, 0.07, 0.7, 6.3]}, "conductivity_over_relaxation_time_by_axis_1e18_per_ohm_m_s": {"a": {"300 K": [0.015, 0.15, 1.4, 10], "600 K": [0.0088, 0.087, 0.86, 7.3], "900 K": [0.0068, 0.068, 0.67, 6.2]}, "c": {"300 K": [0.016, 0.16, 1.6, 13], "600 K": [0.01, 0.1, 1.0, 8.7], "900 K": [0.0075, 0.075, 0.74, 6.7]}}, "undoped_seebeck_coefficient_microvolt_per_K": {"900 K": 7}, "undoped_seebeck_coefficient_with_scattering_by_density_of_states_microvolt_per_K": {"900 K": -180}, "undoped_seebeck_coefficient_by_axis_microvolt_per_K": {"a": {"900 K": -198}, "c": {"900 K": 796}}, "undoped_conductivity_over_relaxation_time_1e18_per_ohm_m_s": {"900 K": 0.00036}, "undoped_conductivity_over_relaxation_time_by_axis_1e18_per_ohm_m_s": {"a": {"900 K": 0.00043}, "c": {"900 K": 0.00022}}, "undoped_carriers_of_each_sign_per_cm3": {"900 K": 2.5e+16}, "fermi_level_below_the_valence_band_top_eV": {"300 K": [-0.15, -0.09, -0.03, 0.05], "600 K": [-0.36, -0.24, -0.12, 0.01], "900 K": [-0.59, -0.41, -0.23, -0.04]}, "conductivity_mass_in_electron_masses": {"300 K": [1.9, 1.9, 1.9, 2.6], "600 K": [3.0, 3.1, 3.1, 3.6], "900 K": [4.0, 4.0, 4.0, 4.4]}, "seebeck_mass_in_electron_masses": {"300 K": [4.4, 4.4, 4.4, 3.8], "600 K": [3.9, 3.9, 3.9, 3.7], "900 K": [3.6, 3.6, 3.6, 3.4]}, "highest_power_factor_over_relaxation_time_1e10_W_per_m_K2_s": {"300 K": 17, "600 K": 23, "900 K": 27}, "doping_at_that_power_factor_per_cm3": {"300 K": 4e+20, "600 K": 8e+20, "900 K": 1e+21}, "seebeck_coefficient_at_that_power_factor_microvolt_per_K": {"300 K": 183, "600 K": 185, "900 K": 208}, "gap_of_these_bands_eV": 1.73}, "ground_state": {"method": "r²SCAN+rVV10", "program": "dft", "energy_above_hull_meV_per_atom": 0, "magnetic_order": "none"}, "notes_on_the_results": {"notes": ["The bands have a gap of 1.73 eV, against a gap of 1.74 eV without spin–orbit coupling.", "The sums count the calculated bands' states within 1.2 eV of the band edges, with BoltzTraP2's limit on the Fermi function's argument (fd._FD_XMAX) set to 60. For the second set, our script finds the mean squared velocity at each energy in bins of 0.005 meV, on up to eight randomly shifted k-meshes.", "BoltzTraP2 interpolated the bands from 193 k-points that symmetry leaves distinct, and misses further points near the edges by about 2 meV. The crystal's lattice planes lie up to 13.4 Å apart, so each k-point near a band edge was put on a line of 12 across the zone, at right angles to those planes. As a check, the sums were repeated with lines of half as many, and with a Fourier series that is smoother from one line to the next, each time with other random shifts. That changes the given tables of Seebeck coefficients and conductivities by 5% or less, with a coefficient's size taken as at least 86 μV/K and at most 500.", "The undoped values hang on the gap, and the coefficient above all on the assumption that electrons and holes have the same relaxation time. At 900 K the two sets disagree even in its sign, so the bands alone don't settle it. At 900 K they hold only for a perfect crystal, since a real one's defects can outnumber so few carriers. At 300 and 600 K so few carriers cross the gap that they aren't given.", "The highest power factor is sought among the dopings of 10¹⁷ to 10²¹ per cm³ that give the coefficient the carriers' own sign, and leave the Fermi level within 0.5 eV of the gap. At 900 K it is still rising at one of those limits."]}, "run_times": {"this_property": ["r²SCAN single point, 2 runs (20 atoms): 22 s (32 k-points) and 36 s (108 k-points) on 4 vCPUs (AMD EPYC).", "r²SCAN single point with band energies, 3 runs (20 atoms, 32 k-points): from 12 s (bands at 40 k-points) to 18 s (bands at 45 k-points) on 16 vCPUs (AMD EPYC), summing to 43 s.", "r²SCAN+SOC single point with band energies, 2 runs (20 atoms, 32 k-points): 25 s (bands at 17 k-points) and 1.8 min (bands at 109 k-points) on 16 vCPUs (AMD EPYC).", "r²SCAN+SOC single point with band energies (20 atoms, 32 k-points, bands at 113 k-points): 3.5 min on 16 vCPUs (Intel Xeon).", "BoltzTraP2, band interpolation and Boltzmann transport, 3 runs (20 atoms, 19 bands): from 12 s (100 irreducible k-points) to 17 s (193 irreducible k-points) on 4 vCPUs (AMD EPYC), summing to 45 s.", "Together these used 1.8 vCPU-hours."]}}